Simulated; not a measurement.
{"formula": "Y2PdPt", "space_group": "P4/mmm", "property": "plasma frequency and Fermi velocity", "method": {"name": "r²SCAN", "program": "The DFT code and BoltzTraP2 26.3.1", "known_error": "In our tests on 28 metals, its plasma frequencies missed the measured ones by 13% in the median and were mostly too high, most of all in the magnets Fe and FeSn, at 1.7 and 2.6 times the measured."}, "notes": ["BoltzTraP2 interpolated the bands from 231 irreducible k-points. The sums over the Fermi surface are at 300 K, without spin–orbit coupling. The plasma frequency is Drude's, unscreened. All electrons are taken to have one mean free path λ, which isn't calculated. Correlations that make electrons heavier are left out."], "caution": "The crystal's structure or ground state is in some doubt; see the notes after the results.", "structure": {"cell": {"a": 4.926, "c": 3.499}, "sites": [["Y", "2e", 0, 0.5, 0.5], ["Pd", "1a", 0, 0, 0], ["Pt", "1c", 0.5, 0.5, 0]], "relaxed_in": "r²SCAN", "starting_structure": "a calculated one from the Alexandria database"}, "values": {"plasma_frequency_eV": 6.37, "rms_fermi_velocity_1e5_m_per_s": 7.78, "resistivity_times_mean_free_path_1e-16_ohm_m2": 9.5, "lowest_plasma_frequency_eV": 6.32, "highest_plasma_frequency_eV": 6.48, "resistivity_times_mean_free_path_along_best_axis_1e-16_ohm_m2": 9.26, "resistivity_times_mean_free_path_along_worst_axis_1e-16_ohm_m2": 9.62}, "ground_state": {"method": "r²SCAN", "program": "dft", "energy_above_hull_meV_per_atom": 52, "magnetic_order": "none"}, "notes_on_the_results": {"notes": ["The plasma frequency is 6.32 eV in the ab plane and 6.48 along c, with a root mean square of 6.37. On their own k-mesh, these sums have 0.54 states per eV and atom at the Fermi level.", "The resistivity times λ is 9.62 × 10⁻¹⁶ Ω m² in the ab plane and 9.26 along c, with a harmonic mean of 9.50.", "The remaining notes are on the crystal's structure and ground state.", "The crystal lies 52 meV per atom above another structure of this formula, one built by analogy with a form of Dy₂PdPt, in space group Pmc2_1."]}, "run_times": {"this_property": ["r²SCAN single point with band energies, 3 runs (4 atoms, 504 k-points): from 7 s (bands at 100 k-points) to 17 s (bands at 320 k-points) on 4 vCPUs (Intel Xeon), summing to 33 s.", "BoltzTraP2, band interpolation and Boltzmann transport, 2 runs (4 atoms, 4 bands): 9 s (100 irreducible k-points) and 11 s (231 irreducible k-points) on 4 vCPUs (AMD EPYC).", "Together these used 3.5 vCPU-minutes."]}}